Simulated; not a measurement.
{"formula": "C9H11CdClN6O", "space_group": "P-1", "property": "refractive index and optical absorption", "method": {"name": "r²SCAN+rVV10 by independent particles, moved to HSE06's gap, without excitons, local fields, phonons or spin–orbit coupling", "program": "dft", "known_error": "In our tests on 54 crystals with direct gaps over 1.2 eV, it missed the refractive index measured below the gap by 3% on average, while Abbe numbers were about a quarter too high, and absorption near the edge was often only half the measured."}, "notes": ["Local fields would lower the index and the absorption most for light polarised perpendicular to its chains.", "The remaining notes are on the crystal's structure and ground state.", "The gap in r²SCAN+rVV10 is typically 20 to 30% too narrow, by our tests."], "values": {"refractive_index_at_long_wavelengths": 1.72, "electronic_permittivity": 2.96, "refractive_index_at_589_nm": 1.76, "refractive_index_at_589_nm_by_polarisation": {"at 42° from b": 1.61, "at 39° from a": 1.79, "at 43° from c": 1.86}, "birefringence_at_long_wavelengths": 0.215, "birefringence_at_589_nm": 0.249, "abbe_number": 26, "onset_of_direct_absorption_at_1_per_μm_eV": 4.52, "onset_above_band_gap_eV": 0.02, "onset_of_direct_absorption_at_10_per_μm_eV": 4.67, "direct_absorption_at_589_nm_per_μm": 0, "efficiency_of_an_ideal_solar_cell_0.5_μm_thick_by_direct_absorption_percent": 0.0}, "structure": {"cell": {"a": 6.915, "b": 9.664, "c": 9.829, "alpha": 78.5, "beta": 85.41, "gamma": 76.49}, "sites": [["Cd", "2i", 0.2348, 0.0188, 0.1459], ["C", "2i", 0.0423, 0.5183, 0.7399], ["C", "2i", 0.1254, 0.3212, 0.9367], ["C", "2i", 0.1263, 0.1441, 0.4455], ["C", "2i", 0.1507, 0.2102, 0.554], ["C", "2i", 0.2926, 0.5198, 0.906], ["C", "2i", 0.3316, 0.2457, 0.5635], ["C", "2i", 0.4002, 0.8948, 0.7434], ["C", "2i", 0.4449, 0.1467, 0.3593], ["C", "2i", 0.4812, 0.2139, 0.4644], ["O", "2i", 0.2088, 0.2606, 0.0474], ["N", "2i", 0.1225, 0.9371, 0.8502], ["N", "2i", 0.1532, 0.4468, 0.8634], ["N", "2i", 0.2133, 0.8793, 0.7442], ["N", "2i", 0.2489, 0.9863, 0.9114], ["N", "2i", 0.2692, 0.1125, 0.3495], ["N", "2i", 0.425, 0.9604, 0.8463], ["H", "2i", -0.0137, 0.1177, 0.4317], ["H", "2i", 0.0192, 0.2754, 0.8921], ["H", "2i", 0.0465, 0.3768, 0.2435], ["H", "2i", 0.0562, 0.5478, 0.2803], ["H", "2i", 0.0286, 0.231, 0.6291], ["H", "2i", 0.1446, 0.5356, 0.6506], ["H", "2i", 0.2184, 0.6307, 0.914], ["H", "2i", 0.3497, 0.4603, 1.0057], ["H", "2i", 0.3608, 0.2941, 0.648], ["H", "2i", 0.3746, 0.762, 0.5303], ["H", "2i", 0.4158, 0.5219, 0.8291], ["Cl", "2i", 0.2952, 0.7502, 0.2266]], "relaxed_in": "r²SCAN+rVV10", "starting_structure": "a measured one from the Crystallography Open Database"}, "ground_state": {"method": "r²SCAN+rVV10", "program": "dft", "energy_above_hull_meV_per_atom": 215, "magnetic_order": "none"}, "notes_on_the_results": {"notes": ["Every transition is moved up by 0.92 eV, which makes the least direct gap 4.52 eV, as in HSE06. That is also its band gap, to within 0.02 eV.", "The transition across r²SCAN+rVV10's least direct gap, at Γ, is weak: its Kane energy 2|p|²/m is 0.23 eV, as a mean over polarisations. The first transition at that point whose mean Kane energy is 1 eV or more lies 0.22 eV higher.", "Some polarisation reaches 1 per μm at 4.52 eV, and at 4.68 eV all of them do, a spread of 0.17 eV. The first polarisation lies at 39° from c and the last at 49° from c, 83° apart.", "Up to 12 eV, the mean ε₂, smoothed by 0.1 eV, has 5 peaks, of which the lowest in energy and the most prominent are 2.4 at 4.8 eV, 2.4 at 5.2 eV, 3.5 at 6.7 eV and 2.0 at 9.7 eV.", "The onsets share the error of HSE06's gap. In our tests on crystals other than halides to which it gave 4 to 6 eV, HSE06 missed 14 measured band gaps by 0.4 eV on average, nearly always too narrow, and 28 edges of absorption by as much, either way.", "The remaining notes are on the crystal's structure and ground state.", "Its volume ends 6% smaller than in the measured structure from which it began. The calculation leaves out thermal and zero-point expansion."]}, "run_times": {"this_property": ["HSE06 single point with band energies (58 atoms, 12 k-points, bands at 7 k-points): 43 s on 32 vCPUs (AMD EPYC).", "r²SCAN+rVV10 single point with independent-particle optics, 2 runs (58 atoms, 36 k-points): 48 s (1 k-point for the optics, 90 empty bands) and 13 min (147 empty bands, k·p interpolation between the k-points) on 16 vCPUs (AMD EPYC).", "Together these used 4.0 vCPU-hours."]}}